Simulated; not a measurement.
{"formula": "GeSi", "space_group": "P-3m1", "property": "electric field gradients and quadrupole couplings", "method": {"name": "r²SCAN", "program": "dft", "known_error": "In our tests on 74 crystals, 83 quadrupole couplings of various elements lay typically 10% from the measured ones, and within 25% four times in five, though small ones can be far off."}, "notes": ["The gradients are for atoms at rest. Vzz is the tensor's principal value of largest size. A coupling is the size of eQVzz/h, for the isotope's tabulated quadrupole moment Q (Stone, IAEA, INDC(NDS)-0833, 2021)."], "caution": "The crystal's structure or ground state is in some doubt; see the notes after the results.", "structure": {"cell": {"a": 3.908, "c": 6.463}, "sites": [["Ge", "2d", "1/3", "2/3", 0.0677], ["Si", "2d", "1/3", "2/3", 0.4413]], "relaxed_in": "r²SCAN", "starting_structure": "a calculated one from the Alexandria database"}, "values": {"sites": {"Ge": {"Vzz_1e21_V_per_m2": -0.132, "asymmetry": 0.0, "Vzz_axis": "along c (towards a neighbouring Si)", "isotope": "73Ge", "quadrupole_coupling_size_MHz": 0.624, "highest_NQR_line_MHz": 0.104}, "Si": {"Vzz_1e21_V_per_m2": 0.84, "asymmetry": 0.0}}}, "ground_state": {"method": "r²SCAN", "program": "dft", "energy_above_hull_meV_per_atom": 27, "magnetic_order": "none"}, "notes_on_the_results": {"notes": ["By Löwdin's projections, Ge's p orbital along the axis of Vzz holds 0.92 electrons, and the two across it 0.91 each on average. These counts move charge from anions to cations, so they compare only between sites with like neighbours, and to about 0.03 electron. In our tests an imbalance of under 0.2 electron followed the gradient poorly.", "The remaining notes are on the crystal's structure and ground state.", "Another structure of this formula, one from the Materials Project in space group P2_1, lies 19 meV per atom below the crystal.", "In r²SCAN, a gap as narrow as this crystal's is often half the real one, or less."]}, "run_times": {"this_property": ["r²SCAN single point with electric field gradients (4 atoms, 450 k-points): 5 s on 4 vCPUs (AMD EPYC).", "r²SCAN single point (4 atoms, 450 k-points): 5 s on 4 vCPUs (AMD EPYC).", "Together these used 40 vCPU-seconds."]}}